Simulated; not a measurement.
{"step": "a step that breaks Ga15–O182, Ga19–O121, Zn41–O191, Zn55–O136, O76–H262, Hf161–O213 and Hf177–O239 and forms Zn55–O82, O136–H262 and Hf146–O239, which the search gave in place of Zn–O + HF → Zn–F + H–O", "site": "one of the stack's own Zn–O bonds", "place": "0.4 Å into the amorphous HfO₂ from interface 1, amorphous InGaZnO₄ under amorphous HfO₂", "stack": "amorphous HfO₂ on amorphous InGaZnO₄", "model": "The clean cell has 260 atoms and is 11.0 × 11.0 Å in the plane. It repeats 14 Å of amorphous InGaZnO₄ and 12 Å of amorphous HfO₂, with no vacuum. The periodic stack has 14 Å of amorphous InGaZnO₄ and 12 Å of amorphous HfO₂, with two abrupt interfaces and no hydrogen. Both glasses were melted and quenched together, with walls to keep their cations from mixing, on the learned potential NEP89, and then annealed on the learned potential PET-MAD, while a restraint kept the layers from polarising along the normal. This one was chosen from 8 that r²SCAN relaxed, by their energies, gaps, built-in fields and odd coordinations. r²SCAN aged it by keeping whichever of 280 local disturbances lowered it, and relaxed its atoms and its period at a fixed area. It is one model of many possible local structures.", "method": "Plane-wave PAW DFT in our DFT code, with waves that fade out about a cutoff of 510 eV and end at 561, the one k-point (¼, ¼, ¼) and 0.01 eV of Gaussian smearing. A model of springs sketched routes for this step, with its possible partners and the sides from which they meet. PET-MAD and another learned potential followed those, and proposed 2 routes. The meta-GGA r²SCAN took a single point at each one's top, and relaxed the ends of each, with all atoms free in a fixed lattice. It ran a climbing-image nudged elastic band of five inner images on 2 of them, and the one with about the lowest top is given, with a preference for the named bonds and for low ends. The screened hybrid HSE06 then relaxed that route's ends and band again. The values in the double range-separated hybrid HISS are single points on HSE06's structures. The values in r²SCAN+rVV10 and the GGA RPBE are single points on r²SCAN's structures. The periodic images of each stage's fitted dipole are removed by this study's own model of layered dielectrics. Every functional's start, top and end were solved with a search for lower electronic states. This is one step at one site of one model, and another mechanism can be lower. The energies have no vibrations, tunnelling or temperature.", "known_errors": "Against 10 measured activation energies of H₂'s reaction with dangling bonds and of the H's loss, with zero-point terms, HSE06 was 0.35 eV off on average (16% of their size). That missed our marks, but beat predicting no change between like cases. The others' mean misses were: HISS 0.36 eV (17%), r²SCAN 0.39 eV (18%). At the Si and Ge of a channel, its barriers counted from H₂ in the gas were on average 0.33 eV too low (21%), and its energies to free an H atom 0.48 eV too high (18%). Some of the measured barriers count from H₂ dissolved in the oxide, which could move that first error by 0.1 eV (6%) either way. Those are all in Si, SiGe, SiC or SiO₂, and no other material's, passivant's or step's energy was checked. In 162 cases drawn at random, a wider search from another seed found a top over 0.1 eV lower in r²SCAN for 11, by up to 1.05 eV (65% of its barrier). In 124 cases, VASP's r²SCAN barrier on the same structures differed by 0.01 eV on average (0.9%).", "notes": ["The path was begun for the named step, so a more direct one between these ends can be much lower.", "In HSE06 and r²SCAN the step between the relaxed ends differs from its name, as O76–H262 also breaks, F261–H262 is parted at both ends, O136–H262 also forms and O84–H262 is parted at both ends.", "In HSE06 and r²SCAN no part of the molecule ends on the bond's own Zn41.", "In HSE06 and r²SCAN no part of the molecule ends on the bond's own O84.", "In HSE06 the path passes a well of at least 1.06 eV, so it is more than one step, and only one of its tops was climbed.", "In r²SCAN the path passes a well of at least 0.91 eV, so it is more than one step, and only one of its tops was climbed.", "The two paths differ in whether Zn55–O136 and Zn59–O121 change, so some of the functionals' spread may come from that."], "conventions": "The reaction energy is the end's less the start's. Each is this route's own local minimum, with the reactants or the products side by side, and their lowest form can lie well under it. Atoms keep their numbers in the clean stack, but for added ones and the site's own H, which follow those, and z runs across the layers. Each near atom is given in one periodic image, so a bond may cross the cell's edge. An IAO charge is an atom's charge in our DFT code's intrinsic atomic orbitals.", "bonds_in_HSE06": {"broken": ["Ga15–O182", "Ga19–O121", "Zn41–O191", "Zn55–O136", "O76–H262", "Hf161–O213", "Hf177–O239"], "formed": ["Zn55–O82", "O136–H262", "Hf146–O239"]}, "barrier_eV": {"HSE06": 1.97, "HISS": 2.18, "r²SCAN": 1.9, "r²SCAN+rVV10": 1.87, "RPBE": 1.64}, "reverse_barrier_eV": {"HSE06": 2.23, "HISS": 2.55, "r²SCAN": 2.06, "r²SCAN+rVV10": 2.02, "RPBE": 1.61}, "reaction_energy_eV": {"HSE06": -0.25, "HISS": -0.37, "r²SCAN": -0.17, "r²SCAN+rVV10": -0.15, "RPBE": 0.02}, "eV over the neutral site alone and HF in the gas": {"start": {"HSE06": -1.1, "HISS": -1.38, "r²SCAN": -1.3, "r²SCAN+rVV10": -1.49, "RPBE": -0.16}, "top": {"HSE06": 0.88, "HISS": 0.8, "r²SCAN": 0.6, "r²SCAN+rVV10": 0.38, "RPBE": 1.48}, "end": {"HSE06": -1.35, "HISS": -1.75, "r²SCAN": -1.46, "r²SCAN+rVV10": -1.64, "RPBE": -0.14}}, "agreement_of_the_functionals": {"spread_of_the_barrier": "0.54 eV, or 27% of HSE06's barrier", "all_give_the_reaction_energy_one_sign": false}, "paths": {"HSE06": {"distance_along_it_angstrom": [0.0, 1.44, 2.74, 3.76, 5.16, 6.97, 8.62], "uncorrected_energy_eV": [0.0, 1.47, 0.49, 0.41, 1.97, 0.31, -0.25], "lengths_angstrom": {"Ga15–O182": [2.03, 2.07, 2.11, 2.14, 2.12, 2.13, 2.46], "Ga19–O121": [2.03, 2.41, 2.5, 2.5, 2.4, 2.41, 2.58], "Zn41–O191": [2.22, 2.34, 2.46, 2.64, 2.19, 2.63, 3.17], "Zn41–F261": [3.62, 3.37, 3.2, 2.7, 2.47, 2.6, 2.35], "Zn55–O82": [3.25, 3.09, 3.05, 3.01, 3.06, 2.82, 2.1], "Zn55–O136": [1.95, 1.98, 1.98, 2.0, 2.02, 2.03, 2.35], "O76–H262": [1.0, 2.21, 2.92, 3.07, 2.53, 2.75, 3.08], "O84–H262": [3.23, 3.12, 2.47, 2.3, 1.59, 0.99, 1.73], "O136–H262": [3.59, 3.0, 2.46, 2.47, 2.84, 1.79, 0.98], "Hf146–O239": [3.15, 3.11, 2.92, 2.23, 2.24, 2.1, 2.19], "Hf161–O213": [2.52, 2.48, 2.48, 2.52, 2.54, 2.62, 3.16], "Hf177–O239": [2.24, 2.26, 2.36, 2.99, 2.92, 2.87, 2.89], "F261–H262": [1.51, 0.96, 1.87, 1.77, 1.02, 3.04, 3.67]}}, "r²SCAN": {"distance_along_it_angstrom": [0.0, 1.47, 2.92, 4.45, 5.77, 7.2, 8.36], "uncorrected_energy_eV": [0.0, 1.41, 0.51, 1.89, 0.7, 0.18, -0.15], "lengths_angstrom": {"Ga15–O182": [2.01, 2.05, 2.07, 2.08, 2.08, 2.16, 2.38], "Ga19–O121": [2.03, 2.39, 2.43, 2.34, 2.36, 2.51, 2.59], "Zn41–O84": [1.99, 2.01, 2.04, 2.14, 2.26, 2.07, 1.99], "Zn41–O191": [2.21, 2.31, 2.41, 2.12, 2.28, 2.96, 3.11], "Zn41–F261": [3.65, 3.36, 2.87, 2.51, 2.7, 2.27, 2.35], "Zn55–O82": [3.3, 3.12, 3.14, 3.12, 3.08, 2.45, 2.11], "Zn59–O121": [2.32, 2.09, 2.04, 2.02, 2.04, 2.03, 2.01], "O76–H262": [1.0, 2.21, 3.13, 2.48, 2.55, 2.86, 3.06], "O84–H262": [3.24, 3.1, 2.45, 1.5, 0.97, 1.04, 1.72], "O136–H262": [3.59, 2.99, 2.49, 2.74, 2.28, 1.53, 0.99], "Hf146–O239": [3.16, 3.12, 3.02, 2.99, 2.21, 2.13, 2.2], "Hf161–O213": [2.45, 2.42, 2.4, 2.41, 2.43, 2.64, 3.11], "Hf177–O239": [2.24, 2.26, 2.31, 2.27, 2.74, 2.85, 2.9], "F261–H262": [1.52, 0.97, 1.69, 1.05, 2.35, 3.28, 3.67]}}}, "hydrogen's_vibrations_in_r²SCAN": {"moving_atoms_with_all_others_held": ["H262"], "harmonic_modes_per_cm": {"start": [995, 1221, 2946], "top": [1038, 1146, 1737], "end": [906, 1140, 3093]}, "note": "The top's unstable mode needs atoms that are held here, so it isn't among these, and the top's zero-point term keeps a mode too many.", "zero_point_energy_to_add_eV": {"barrier": {"H": -0.077, "D": -0.054}, "reverse_barrier": {"H": -0.075, "D": -0.053}, "reaction_energy": {"H": -0.001, "D": -0.001}}}, "rates": {"about": "Estimates as (kT/h) exp(−barrier/kT), with any zero-point term above, and with no entropy or tunnelling. They are for atoms that already lie as at that end, so the supply of a reactant isn't in them. A barrier under 0.15 eV has none, nor has a path with no top between its ends, or an end that is held or that lies over a dip. The isotope ratio is from the harmonic partition functions of the modes above. An error of 0.1 eV is a factor of 18 at 125 °C, and of 6 at 400 °C.", "forward at 125 °C": {"log10_per_second": {"HSE06": -11.0, "HISS": -13.7, "r²SCAN": -10.2, "r²SCAN+rVV10": -9.8, "RPBE": -6.9}, "spread_in_decades": 6.8, "rate_over_that_with_D_for_every_moving_H": 1.9}, "forward at 400 °C": {"log10_per_second": {"HSE06": -1.0, "HISS": -2.6, "r²SCAN": -0.5, "r²SCAN+rVV10": -0.3, "RPBE": 1.4}, "spread_in_decades": 4.0, "rate_over_that_with_D_for_every_moving_H": 1.4}, "reverse at 125 °C": {"log10_per_second": {"HSE06": -14.4, "HISS": -18.4, "r²SCAN": -12.2, "r²SCAN+rVV10": -11.7, "RPBE": -6.5}, "spread_in_decades": 11.9, "rate_over_that_with_D_for_every_moving_H": 1.9}, "reverse at 400 °C": {"log10_per_second": {"HSE06": -3.0, "HISS": -5.4, "r²SCAN": -1.7, "r²SCAN+rVV10": -1.4, "RPBE": 1.7}, "spread_in_decades": 7.1, "rate_over_that_with_D_for_every_moving_H": 1.4}}, "electrons_in_HSE06": {"gap of amorphous InGaZnO₄, eV": 2.62, "start": {"iao_charges": {"F261": -0.53, "H262": 0.38, "Zn41": 1.51, "O84": -0.93}}, "top": {"iao_charges": {"F261": -0.45, "H262": 0.41, "Zn41": 1.51, "O84": -0.96}}, "end": {"iao_charges": {"F261": -0.55, "H262": 0.35, "Zn41": 1.51, "O84": -0.95}}}, "ends_in_HSE06": {"start": [{"atom": "F261", "bonds_angstrom": {"Hf161": 2.04}}, {"atom": "H262", "bonds_angstrom": {"O76": 0.996}}, {"atom": "Zn41", "bonds_angstrom": {"O85": 1.851, "O76": 1.953, "O84": 1.991, "O191": 2.22}, "bond_angles_degrees": [92.6, 93.3, 102.4, 111.0, 117.2, 140.6]}, {"atom": "O84", "bonds_angstrom": {"Zn41": 1.991, "Hf143": 2.041, "Hf146": 2.045}, "bond_angles_degrees": [109.8, 119.1, 130.2]}], "end": [{"atom": "F261", "bonds_angstrom": {"Hf161": 2.02}}, {"atom": "H262", "bonds_angstrom": {"O136": 0.984}}, {"atom": "Zn41", "bonds_angstrom": {"O85": 1.859, "O76": 1.906, "O84": 1.991}, "bond_angles_degrees": [96.8, 112.2, 144.0]}, {"atom": "O84", "bonds_angstrom": {"Zn41": 1.991, "Hf143": 2.098, "Hf146": 2.128}, "bond_angles_degrees": [107.9, 107.9, 141.8]}]}, "near_atoms_in_HSE06_angstrom": {"start": {"H262": [-0.35, 0.62, -1.57], "F261": [0.5, 1.85, -1.35], "O84": [-0.74, -1.64, 0.71], "O229": [0.63, 1.0, 1.31], "Zn41": [0.06, -1.73, -1.11], "Zn55": [-2.29, 0.46, -0.35], "O76": [-0.93, -0.17, -1.75], "Hf146": [0.35, -0.82, 2.23], "Hf161": [1.88, 2.15, 0.12], "O136": [-2.11, 0.85, 1.56], "O85": [1.79, -2.28, -0.76], "Hf173": [-0.94, 2.39, 2.07], "O213": [2.87, 0.55, -1.57], "O210": [0.2, 3.46, 0.72], "Ga19": [-0.44, -0.09, -3.76], "Hf143": [-2.47, -2.72, 0.76], "O104": [-0.73, 1.69, -3.66], "O251": [1.06, -1.17, -3.49], "O182": [-3.57, -1.0, 0.18], "O63": [-2.76, 2.17, -1.21], "O198": [-0.4, -2.43, 3.37], "O191": [-0.92, -3.07, -2.58], "O130": [-1.21, -4.34, 0.2], "O114": [2.61, 3.35, -1.64], "O239": [2.51, 0.57, 4.05], "O129": [-3.07, -1.98, 2.61], "In33": [2.83, 1.82, -3.13], "Hf171": [-4.16, -0.1, 2.21], "Ga15": [-4.42, -1.57, -1.57], "O82": [-5.1, 0.07, -1.94], "O121": [0.39, 0.35, -5.56], "Hf177": [4.22, 1.57, 5.11]}, "top, those over 0.1 Å from the start": {"H262": [0.0, 0.0, 0.0], "F261": [0.36, 0.6, -0.74], "O84": [-0.59, -1.28, 0.74], "O229": [0.66, 1.12, 1.54], "Zn41": [-0.06, -1.78, -1.25], "Zn55": [-2.32, 0.48, -0.47], "O76": [-1.57, -0.67, -1.86], "Hf146": [0.62, -0.72, 2.48], "O136": [-2.21, 1.0, 1.48], "O85": [1.69, -2.29, -0.81], "O210": [0.13, 3.43, 0.6], "Ga19": [-0.68, -0.1, -3.42], "Hf143": [-2.36, -2.54, 0.75], "O104": [-0.5, 1.72, -3.25], "O251": [0.93, -1.12, -3.43], "O198": [-0.28, -2.34, 3.41], "O191": [-0.9, -3.19, -2.7], "O130": [-1.1, -4.18, 0.18], "O114": [2.43, 3.25, -1.61], "O239": [2.14, 0.22, 3.82], "O129": [-2.96, -1.92, 2.63], "Ga15": [-4.32, -1.53, -1.65], "O82": [-4.99, 0.14, -1.93], "O121": [0.28, 0.52, -5.53], "Hf177": [4.39, 1.55, 5.13]}, "end, those over 0.1 Å from the start": {"H262": [-1.59, 0.13, 1.31], "F261": [0.96, 1.0, -1.18], "O84": [-0.73, -1.35, 1.08], "O229": [0.55, 1.11, 1.48], "Zn41": [0.19, -1.16, -0.68], "Zn55": [-2.7, 0.45, -0.79], "O76": [-1.33, -0.6, -1.67], "Hf146": [0.61, -0.68, 2.59], "Hf161": [1.79, 2.21, 0.2], "O136": [-2.15, 0.93, 1.44], "O85": [1.76, -2.16, -0.76], "Hf173": [-0.93, 2.49, 2.11], "O213": [3.47, 0.43, -1.79], "O210": [0.13, 3.52, 0.69], "Ga19": [-0.59, -0.16, -3.32], "Hf143": [-2.42, -2.56, 0.79], "O104": [-0.61, 1.66, -3.38], "O182": [-3.63, -0.98, 0.42], "O63": [-2.7, 2.35, -1.14], "O198": [-0.26, -2.29, 3.58], "O191": [-0.94, -3.19, -2.83], "O130": [-1.13, -4.15, 0.17], "O114": [2.5, 3.29, -1.57], "O239": [2.13, 0.27, 3.86], "O129": [-3.03, -1.98, 2.72], "Ga15": [-4.38, -1.63, -1.84], "O82": [-4.5, 0.19, -1.83], "O121": [0.37, 0.5, -5.62], "Hf177": [4.38, 1.56, 5.14]}}, "other_routes_in_r²SCAN": ["Its top lies 0.00 eV over the given one's, and in it O76–H262 also breaks and F261–H262 doesn't change as named."], "run_times": ["r²SCAN relaxation in our DFT code (260 atoms): 120 s on 16 vCPUs (AMD EPYC).", "r²SCAN single point with a search for lower states in our DFT code, 4 runs (260 to 262 atoms): 162 to 285 s each on 32 vCPUs (AMD EPYC, Intel Xeon).", "sketches of the reaction's routes from a model of springs: 5 s on 2 vCPUs (AMD EPYC).", "searches for saddles and their ends with a learned potential, and not DFT (262 atoms): 30 s on one shared H100.", "r²SCAN single point in our DFT code, 2 runs (262 atoms): 79 to 103 s each on 16 vCPUs (AMD EPYC, Intel Xeon).", "r²SCAN relaxation of a reaction's end in our DFT code, 4 runs (262 atoms): 189 to 287 s each on 16 vCPUs (AMD EPYC, Intel Xeon).", "search of the reaction's routes with the learned potential PET-MAD (262 atoms): 1,049 s on 16 vCPUs (AMD EPYC).", "r²SCAN elastic band in our DFT code, 2 runs (262 atoms): 1,156 to 1,543 s each on 32 vCPUs (Intel Xeon).", "HSE06 relaxation in our DFT code (260 atoms): 395 s on 32 vCPUs (AMD EPYC).", "HSE06 single point with a search for lower states in our DFT code (260 atoms): 70 s on one H100.", "HSE06 relaxation of a reaction's end in our DFT code, 2 runs (262 atoms): 20 to 29 s each on one H200.", "HSE06 elastic band in our DFT code (262 atoms): 157 s on one H200.", "HSE06 single point with a search for lower states in our DFT code, 3 runs (262 atoms): 60 to 65 s each on one H200.", "HISS single point with a search for lower states in our DFT code, 4 runs (260 to 262 atoms): 78 to 98 s each on one H200.", "RPBE single point with a search for lower states in our DFT code, 4 runs (260 to 262 atoms): 96 to 135 s each on 32 vCPUs (AMD EPYC, Intel Xeon).", "r²SCAN+rVV10 single point with a search for lower states in our DFT code, 4 runs (260 to 262 atoms): 98 to 145 s each on 32 vCPUs (AMD EPYC, Intel Xeon).", "r²SCAN displacements of hydrogen in our DFT code, 3 runs (262 atoms): 334 to 566 s each on 16 vCPUs (Intel Xeon)."]}